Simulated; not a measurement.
{"formula": "Si2(CN2)N2", "space_group": "Aea2", "property": "vacancy", "of": {"defect": "N vacancy", "site": ["N", "8b", 0.0286, 0.0856, 0.0551], "charge": 0}, "method": {"name": "r²SCAN supercell, relaxed in a fixed cell", "program": "dft", "known_error": "In 25 pure metals the vacancy's energy was 0.3 eV from the measured one on average and up to 1.1 eV off, and five vacancies other than O's in compounds with a gap were 0.2 to 1.1 eV too low; no alloy or metallic compound was checked, and of magnetic compounds only two oxides, whose O vacancies were 0.3 and 0.9 eV too high."}, "notes": ["It is in a supercell of 84 atoms that repeats every 10.9 Å.", "Only the neutral defect was calculated, though in a crystal with a gap a charged one may cost less.", "An element's sites are numbered in the order in which the structure lists them.", "The remaining notes are on the crystal's structure and ground state.", "The gap in r²SCAN is typically 20 to 30% too narrow, by our tests."], "caution": "Some of these results are doubtful; see the notes after them.", "structure": {"cell": {"a": 5.469, "b": 13.925, "c": 4.85}, "sites": [["Si", "8b", 0.0971, 0.2023, 0], ["C", "4a", 0, 0, 0.0489], ["N", "8b", 0.0286, 0.0856, 0.0551], ["N", "8b", 0.1257, 0.2281, 0.6543]], "relaxed_in": "r²SCAN", "starting_structure": "a calculated one from the Materials Project"}, "values": {"formation_energy_with_its_atom_put_in_its_element_eV": 3.8, "the_same_with_no_atom_moved_eV": 4.25, "element_as": "N₂ molecules", "change_of_net_moment_muB": 1.0}, "ground_state": {"method": "r²SCAN", "program": "dft", "energy_above_hull_meV_per_atom": 85, "magnetic_order": "none"}, "notes_on_the_results": {"notes": ["Of the sites that DFT relaxed, the cheapest is N1.", "Relaxing moves the nearest atom, C, by 0.30 Å outwards. The distances that shorten by 0.4 Å or more, to under 3.6 Å, are 1 C–C from 3.65 to 3.23 Å and 1 C–N from 3.98 to 3.49 Å.", "The crystal's gap in r²SCAN is 4.93 eV, and the vacancy leaves 1.0 electrons in it, about 1.8 eV above the valence band, and 1.0 empty states in it, about 3.9 eV above the valence band.", "A learned potential (PET-OMat) gave DFT its first guess. It also pushed the atoms around this vacancy to look for other minima, and the lowest that it reached in that way led DFT to the same energy as another starting structure. From the undistorted crystal, DFT reached the same energy. A further site was relaxed only with that potential, which puts N2 higher, though it can misrank them.", "The crystal lies above a mixture that has elemental N, so N's chemical potential in it may be above the element's, which would raise the energy by as much."]}, "run_times": {"this_property": ["The learned potential PET-OMat, relaxations of a supercell with a vacancy (83 atoms, 2 defect positions): 3.7 min on 16 vCPUs (AMD EPYC).", "r²SCAN relaxation in a fixed cell, 7 runs (8 k-points): from 23 s (84 atoms, 5 steps) to 94 s (83 atoms, 22 steps) on 16 vCPUs (AMD EPYC), summing to 6.6 min.", "r²SCAN single point, 9 runs (83 atoms, spin-polarised): from 27 s to 62 s (both of those: 8 k-points) on 16 vCPUs, summing to 5.6 min.", "r²SCAN single point, 2 runs (14 atoms): 8 s (48 k-points) and 9 s (96 k-points) on 4 vCPUs (AMD EPYC).", "Together these used 4.3 vCPU-hours.", "Its runs, timed or not, include those on the perfect crystal, but not any shared ones behind its element's energy."]}}